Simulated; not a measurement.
{"formula": "SrZnOTe", "space_group": "P6_3mc", "property": "piezoelectric response", "method": {"name": "r²SCAN, from the Berry phases and stresses of strained cells, the Born charges and the vibrations at Γ, at 0 K", "program": "dft", "known_error": "In our tests of r²SCAN on three crystals like wurtzite, d₃₃ was 2 to 20% from the measured one, and a soft crystal's coefficients, or those whose electrons' and atoms' parts largely cancel, can be much further off."}, "notes": ["The coefficients are the independent ones of one domain, in Voigt's notation, with x along a and y in the plane of a and b. e is for a held strain, and d for a free crystal. Both change sign in the inverted crystal.", "The values leave out spin–orbit coupling.", "The remaining notes are on the crystal's structure and ground state.", "The gap of an oxide of Zn, Cd, In or tetravalent Sn in r²SCAN is often half the real one.", "With spin–orbit coupling a gap in r²SCAN is usually too narrow, so it needn't be nearer the real one than the gap without."], "caution": "Some of these results are doubtful; see the notes after them.", "values": {"largest_longitudinal_e_C_per_m2": 0.38, "largest_longitudinal_d_pC_per_N": 6.5, "largest_shear_d_pC_per_N": 15.4, "size_of_hydrostatic_d_pC_per_N": 2.8, "largest_longitudinal_g_mV_m_per_N": 64.2, "largest_thickness_coupling_k2_percent": 1.7, "largest_shear_thickness_coupling_k2_percent": 5.3, "largest_clamped_film_e31f_C_per_m2": 0.36, "largest_harvesting_figure_GPa": 1.3, "e_C_per_m2": {"e15": 0.37, "e31": 0.21, "e33": 0.07}, "d_pC_per_N": {"d15": 15.4, "d31": 1.5, "d33": -0.2}, "elastic_constants_GPa": {"C11": 102, "C12": 44.8, "C13": 26.8, "C33": 75.6, "C44": 24.0}}, "structure": {"cell": {"a": 4.185, "c": 12.374}, "sites": [["Sr", "2b", "1/3", "2/3", 0], ["Zn", "2a", 0, 0, 0.1993], ["O", "2a", 0, 0, 0.0463], ["Te", "2b", "1/3", "2/3", 0.2878]], "relaxed_in": "r²SCAN", "starting_structure": "a calculated one, made by putting other elements into a structure from the Materials Project or the Crystallography Open Database and relaxing it with the learned potential PET-OMat"}, "ground_state": {"method": "r²SCAN", "program": "dft", "energy_above_hull_meV_per_atom": 12, "magnetic_order": "none"}, "notes_on_the_results": {"notes": ["The longitudinal e is largest in size along any direction 53° from c, at +0.38 C/m². Of that, −0.13 comes from the electrons with the atoms held, and +0.51 from the atoms' shifts.", "A plate's most nearly longitudinal thickness vibration has a coupling k² of up to 1.7%, with the plate's normal along any direction 48° from c. Along it, the static permittivity with the cell held is 10.7, and the stiffness against stretching is 83 GPa. A shear thickness vibration's k² is up to 5.3%, with the normal along any direction normal to c. Its motion is along (x, y, z) = (0.00, 0.00, 1.00) if the normal lies along x, with an e of 0.37 C/m² in size and a stiffness at zero field of 24.0 GPa. The static permittivity along that normal is 11.5.", "In a film that its substrate holds in the plane, the transverse coefficient e₃₁,f, which is the charge on its faces for a stretch in the plane, is up to 0.36 C/m² in size, with the film's normal along any direction 57° from c. With that normal, e₃₁,f is −0.36 C/m² for a stretch along (x, y, z) = (−0.54, 0.00, 0.84) if the normal lies between x and z, against −0.03 for one across that. Of the −0.36, +0.25 comes from the electrons with the atoms held, and −0.61 from the atoms' shifts. The harvesting figure e₃₁,f²/ε is up to 1.3 GPa, with the normal along any direction 56° from c, where the film's relative permittivity is 11.2.", "In size, the largest longitudinal d is 6.5 pC/N, along any direction 55° from c. The largest voltage coefficient g of a plate with electrodes on its faces, which is d over the free crystal's permittivity, both along its normal, is 64.2 mV m/N, along any direction 53° from c. The largest shear coefficient of any cut is 15.4 pC/N in size, with the field along any direction normal to c, and the shear in a plane that contains the field. The hydrostatic coefficient, which is the polarisation that an equal pressure on all sides gives, is 2.8 pC/N in size. For a field along the polar axis, in whichever sense gives the larger result, the least of the three principal strain coefficients is −0.2 pC/N. That is no further from zero than its error of 0.8 pC/N, so its sign isn't settled."]}, "run_times": {"this_property": ["r²SCAN DFPT Γ-point phonons, permittivity and Born charges with their ground state (8 atoms, 147 k-points, 243-point k-mesh for the density and further k-points of its own for the field's response): 52 s on 16 vCPUs (AMD EPYC).", "r²SCAN single point with Berry-phase polarisation, 5 runs (8 atoms, 72 k-points): 11 to 20 s each on 4 vCPUs (Intel Xeon), summing to 69 s.", "Together these used 18 vCPU-minutes."]}}